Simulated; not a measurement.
{"formula": "Ag3Ni2O4", "space_group": "P6_3/mmc", "property": "electric field gradients and quadrupole couplings", "method": {"name": "r²SCAN", "program": "our DFT code", "known_error": "In our tests on 74 crystals, none a known magnet or with a U, 83 quadrupole couplings lay typically 10% from the measured ones, but small ones can be far off, and in four salts with nearly degenerate d orbitals Fe's Mössbauer splittings were mostly 1.6 to 3 times too large."}, "notes": ["The gradients are for atoms at rest. Vzz is the tensor's principal value of largest size. A coupling is the size of eQVzz/h, for the isotope's tabulated quadrupole moment Q (Stone, IAEA, INDC(NDS)-0833, 2021). A site's number counts its element's sites in the structure's order.", "The gradient at Ni is less sure than the known error says. In our repeats of gradients over 0.3 × 10²¹ V/m² that passed our other checks, our DFT code's and VASP's sizes differed by over a quarter at 17 of 48 sites of Ni and 12 of 44 of Ir, against 4% of all others.", "The gradients are those of the magnetic state, whose order, uneven filling of the orbitals or slight distortion can give a site a gradient or an asymmetry that the structure's symmetry forbids. Where it makes a site's atoms differ, the largest is given. An NQR line leaves out the hyperfine field of that order, which would split it.", "The remaining notes are on the crystal's structure and ground state.", "Without a U, r²SCAN can turn an insulating oxide or halide with moments into a metal.", "r²SCAN can give a metal moments that are too large, or that the real one lacks, and can choose the wrong order."], "caution": "Some of these results are doubtful; see the notes after them.", "structure": {"cell": {"a": 2.914, "c": 28.408}, "sites": [["Ag", "2c", "1/3", "2/3", 0.25], ["Ag", "4f", "1/3", "2/3", 0.0402], ["Ni", "4f", "1/3", "2/3", 0.6424], ["O", "4e", 0, 0, 0.1066], ["O", "4f", "1/3", "2/3", 0.1767]], "relaxed_in": "r²SCAN", "starting_structure": "a measured one from the Crystallography Open Database"}, "values": {"sites": {"Ag1": {"Vzz_1e21_V_per_m2": -15.9, "asymmetry": 0.0}, "Ag2": {"Vzz_1e21_V_per_m2": -3.65, "asymmetry": 0.0}, "Ni": {"Vzz_1e21_V_per_m2": -0.2, "asymmetry": 0.0, "isotope": "61Ni", "quadrupole_coupling_size_MHz": 0.784, "highest_NQR_line_MHz": 0.392}, "O1": {"Vzz_1e21_V_per_m2": -1.07, "asymmetry": 0.0, "Vzz_axis": "along c", "isotope": "17O", "quadrupole_coupling_size_MHz": 0.662, "highest_NQR_line_MHz": 0.199}, "O2": {"Vzz_1e21_V_per_m2": 1.33, "asymmetry": 0.0, "Vzz_axis": "along c (towards a neighbouring Ag)", "isotope": "17O", "quadrupole_coupling_size_MHz": 0.823, "highest_NQR_line_MHz": 0.247}}}, "ground_state": {"method": "r²SCAN", "program": "our DFT code", "energy_above_hull_meV_per_atom": 23, "magnetic_order": "ferromagnetic", "kind_of_order_is_decided_in_this_method": false}, "notes_on_the_results": {"notes": ["By Löwdin's projections, O1's p orbital along the axis of Vzz holds 1.71 electrons, and the two across it 1.67 each on average; O2's p orbital along the axis of Vzz holds 1.66 electrons, and the two across it 1.68 each on average. These counts move charge from anions to cations, so they compare only between sites with like neighbours, and to about 0.03 electron. In our tests an imbalance of under 0.2 electron followed the gradient poorly.", "At Ag1, Ag2 and Ni, a coarser mesh of k-points may change the gradient by up to a quarter, or by 0.04 × 10²¹ V/m² where it is small.", "The remaining notes are on the crystal's structure and ground state.", "The magnetic order is undecided, since the lowest states are too close to rank with confidence."]}, "run_times": {"this_property": ["Our DFT code, r²SCAN single point with electric field gradients, 2 runs (18 atoms, spin-polarised): 47 s (578 k-points) and 62 s (1,452 k-points) on 16 vCPUs (AMD EPYC).", "Our DFT code, r²SCAN single point (18 atoms, 578 k-points, spin-polarised): 62 s on 16 vCPUs (AMD EPYC).", "Together these used 46 vCPU-minutes."]}}